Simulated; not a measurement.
{"material": "amorphous Al₀.₆Be₀.₄O₁.₃ on GaN", "family": "amorphous insulators on GaN and silicon carbide", "design": {"channel": "GaN", "host": "Al", "guest": "Be", "share": 0.4, "nitrogen": 0}, "what": "one cell of amorphous Al₀.₆Be₀.₄O₁.₃", "formula": "Al34Be23O74", "method": "Quenched from the melt with the learned potential PET-MAD, which also gave the vibrations, and relaxed with its cell in r²SCAN (our DFT code). The gap with vibrations is from one snapshot, so its difference from the gap at rest is noisy. A gap is at Γ. It passes over one filled level for every 20 anions, and up to as many empty ones that are spread over fewer than ten atoms. The optical permittivity is from r²SCAN in VASP.", "check_against_measurements": {"summary": "Barriers for holes were compared with 18 photoemission values from three groups, mostly of simple oxides on GaN. A change of insulator within one group's values was 0.63 eV off, against 1.03 eV for predicting no change, but among the metal oxides alone it was hardly better than predicting no change. Barriers for electrons failed the same check (1.6 eV off, no better than no change), and oxynitrides, the interface's own dipole and the other properties are unchecked.", "properties": {"barrier for holes": {"bar": "missed, with an error in a change of 0.63 eV, where 0.5 was allowed and predicting no change gives 1.03", "least_change_taken_as_resolved": "0.65 eV"}}, "failed": {"barrier for electrons": "an error in a change of 1.63 eV, against a bar of 0.50 and 1.60 for predicting no change"}}, "known_limit": "Against 12 measured cases on GaN and SiC, ten of this method's conduction edges were within about 0.8 eV, as often high as low. MgO's was about 3 eV too low, and that of an oxide of Al and Ti 1.5 eV too high. So a change in the barrier for electrons between insulators was no better than predicting none.", "caveats": ["By our own rule, a cell is partly crystallised if its cations' strongest Bragg peak is over half a perfect crystal's. Glassy ones have 0.15 to 0.4 of it, and some lie between.", "The hybrid's gaps of these glasses can miss those of real films by about 2 eV either way. Silica's is 9.9 eV against a measured 8.9 (Afanas'ev and Stesmans, 2000), and MgO's barriers on GaN are 2.3 eV for holes and 0.1 for electrons, against a measured 1.2 and 2.8 (Supardan and colleagues, 2019)."], "quench_ps": 14.7, "partly_crystallised": false, "density_g_cm3": 2.524, "optical_permittivity_zz": 2.494, "gap_ev": {"r2scan": 4.648, "hse06": 5.786, "dielectric_dependent_pbe0": 8.049, "dielectric_dependent_pbe0_with_vibrations": 7.869}, "cations": {"Al": {"anions_around": 4.235, "median_bond_angstrom": 1.78}, "Be": {"anions_around": 3.348, "median_bond_angstrom": 1.579}}, "largest_force_left_ev_angstrom": 0.038, "structure_from_learned_potential": {"lattice_angstrom": [[11.536, 0.0, 0.0], [0.0, 11.536, 0.0], [0.0, 0.0, 11.536]], "sites_fractional": [["O", 0.3745, 0.4347, 0.7405], ["O", 0.9957, 0.01, 0.3794], ["O", 0.608, 0.8151, 0.5237], ["Al", 0.3729, 0.3929, 0.2449], ["Al", 0.2852, 0.4752, 0.8641], ["Be", 0.4792, 0.6287, 0.9137], ["O", 0.9217, 0.4825, 0.3862], ["O", 0.0365, 0.8556, 0.6607], ["Al", 0.0482, 0.4487, 0.3115], ["O", 0.4361, 0.7413, 0.1471], ["Al", 0.9519, 0.8622, 0.3624], ["Be", 0.529, 0.1311, 0.8383], ["O", 0.1367, 0.437, 0.4357], ["Al", 0.7797, 0.5154, 0.4308], ["Be", 0.9519, 0.5969, 0.1512], ["O", 0.7814, 0.7845, 0.8648], ["Be", 0.7361, 0.9928, 0.3768], ["Be", 0.5084, 0.5238, 0.4472], ["O", 0.9975, 0.7472, 0.4394], ["Al", 0.5808, 0.328, 0.3909], ["Al", 0.489, 0.7284, 0.5753], ["Al", 0.3971, 0.2727, 0.0162], ["O", 0.6711, 0.7693, 0.1567], ["Be", 0.3497, 0.7278, 0.3948], ["O", 0.8292, 0.5447, 0.169], ["O", 0.4792, 0.0122, 0.5642], ["Al", 0.001, 0.2466, 0.1077], ["O", 0.5954, 0.2188, 0.4933], ["O", 0.4565, 0.6413, 0.3821], ["O", 0.8302, 0.5045, 0.5739], ["O", 0.3705, 0.254, 0.5857], ["O", 0.9056, 0.1172, 0.935], ["O", 0.0478, 0.5959, 0.6211], ["O", 0.5737, 0.175, 0.7199], ["O", 0.1366, 0.1914, 0.4444], ["Be", 0.5444, 0.7887, 0.0738], ["O", 0.7233, 0.6069, 0.7406], ["Al", 0.3638, 0.916, 0.6002], ["Be", 0.8311, 0.8813, 0.9419], ["Al", 0.5178, 0.4824, 0.716], ["O", 0.1347, 0.4914, 0.8187], ["O", 0.3642, 0.7936, 0.5072], ["Al", 0.6815, 0.9272, 0.1463], ["Al", 0.6599, 0.2679, 0.9807], ["O", 0.5867, 0.5431, 0.2014], ["O", 0.1029, 0.967, 0.0667], ["O", 0.3206, 0.9466, 0.1425], ["O", 0.1128, 0.1744, 0.0249], ["O", 0.7139, 0.1606, 0.0746], ["Al", 0.2616, 0.7383, 0.9397], ["O", 0.4491, 0.8189, 0.7011], ["Be", 0.6814, 0.1672, 0.2054], ["O", 0.2862, 0.2775, 0.2459], ["O", 0.9893, 0.863, 0.2145], ["Al", 0.8885, 0.2663, 0.8975], ["Be", 0.0806, 0.6088, 0.7657], ["O", 0.7929, 0.9512, 0.0467], ["O", 0.5212, 0.2306, 0.9321], ["Be", 0.7988, 0.46, 0.0528], ["O", 0.9245, 0.1186, 0.1582], ["O", 0.9838, 0.2919, 0.7821], ["Al", 0.9827, 0.7334, 0.5863], ["O", 0.2952, 0.3617, 0.9566], ["O", 0.6816, 0.3941, 0.0581], ["Al", 0.4166, 0.9851, 0.0203], ["O", 0.0111, 0.0991, 0.6027], ["O", 0.1612, 0.7284, 0.8269], ["O", 0.8002, 0.8749, 0.3776], ["Al", 0.4744, 0.8572, 0.8464], ["Al", 0.1039, 0.9954, 0.6694], ["O", 0.9585, 0.6813, 0.7975], ["O", 0.7442, 0.6534, 0.373], ["Al", 0.0218, 0.0171, 0.2189], ["Be", 0.6845, 0.5622, 0.8606], ["O", 0.6443, 0.4011, 0.6867], ["Be", 0.7972, 0.7186, 0.7368], ["O", 0.5366, 0.7478, 0.9369], ["Be", 0.6834, 0.2698, 0.7242], ["Be", 0.8289, 0.0854, 0.053], ["O", 0.3448, 0.6105, 0.9181], ["Al", 0.8748, 0.6712, 0.9257], ["Al", 0.9333, 0.2261, 0.6485], ["Al", 0.9811, 0.4852, 0.5352], ["O", 0.4491, 0.4098, 0.3773], ["O", 0.1819, 0.734, 0.075], ["O", 0.789, 0.5484, 0.9447], ["O", 0.1547, 0.0879, 0.2397], ["Be", 0.0979, 0.3707, 0.7673], ["O", 0.0512, 0.3136, 0.2383], ["O", 0.3431, 0.8665, 0.929], ["O", 0.9919, 0.3348, 0.562], ["Al", 0.0459, 0.8271, 0.8118], ["Al", 0.1648, 0.2234, 0.3], ["O", 0.0994, 0.9905, 0.8201], ["Al", 0.7115, 0.6346, 0.2174], ["Be", 0.7365, 0.4984, 0.6655], ["O", 0.5524, 0.5354, 0.8576], ["O", 0.6417, 0.4603, 0.4356], ["O", 0.2398, 0.9897, 0.6153], ["Be", 0.0469, 0.0939, 0.4696], ["O", 0.1852, 0.3258, 0.6753], ["Be", 0.7041, 0.1543, 0.5446], ["O", 0.4665, 0.3556, 0.1295], ["O", 0.9683, 0.8692, 0.9394], ["O", 0.7442, 0.2757, 0.8531], ["O", 0.4963, 0.0066, 0.873], ["O", 0.2689, 0.7498, 0.2895], ["O", 0.7019, 0.0273, 0.5014], ["O", 0.6396, 0.2845, 0.2589], ["O", 0.5039, 0.5777, 0.5904], ["Al", 0.2068, 0.64, 0.1983], ["Al", 0.456, 0.6167, 0.2302], ["Al", 0.0415, 0.8185, 0.0744], ["O", 0.3478, 0.1256, 0.0337], ["Al", 0.2235, 0.0673, 0.1057], ["O", 0.9134, 0.3455, 0.0272], ["O", 0.5452, 0.929, 0.082], ["Be", 0.3193, 0.3332, 0.6722], ["O", 0.7842, 0.2136, 0.6332], ["O", 0.3224, 0.5364, 0.2079], ["O", 0.0713, 0.5667, 0.2155], ["O", 0.6919, 0.0365, 0.259], ["O", 0.9567, 0.6866, 0.0545], ["Al", 0.7478, 0.7703, 0.4758], ["Al", 0.0454, 0.0531, 0.9475], ["O", 0.8281, 0.7538, 0.6056], ["Be", 0.5964, 0.9526, 0.535], ["Al", 0.4881, 0.1671, 0.5919], ["Be", 0.5954, 0.3978, 0.1597], ["Al", 0.1433, 0.3158, 0.5305], ["Be", 0.3348, 0.8253, 0.1889]]}, "structure_after_r2scan": {"lattice_angstrom": [[11.514, 0.223, -0.36], [0.223, 11.286, -0.114], [-0.36, -0.114, 11.707]], "sites_fractional": [["O", 0.3749, 0.4351, 0.7416], ["O", 0.9989, 0.0096, 0.3756], ["O", 0.6068, 0.816, 0.52], ["Al", 0.3732, 0.3889, 0.242], ["Al", 0.2853, 0.4761, 0.8612], ["Be", 0.4832, 0.6264, 0.9135], ["O", 0.9259, 0.4843, 0.3936], ["O", 0.0359, 0.8538, 0.6639], ["Al", 0.0529, 0.4541, 0.323], ["O", 0.4399, 0.7421, 0.1462], ["Al", 0.9543, 0.8606, 0.3576], ["Be", 0.5207, 0.1329, 0.8319], ["O", 0.1404, 0.4271, 0.4509], ["Al", 0.7836, 0.5139, 0.4361], ["Be", 0.9538, 0.5986, 0.151], ["O", 0.7782, 0.7861, 0.8597], ["Be", 0.7348, 0.9941, 0.3744], ["Be", 0.5092, 0.5278, 0.4467], ["O", 0.0096, 0.7475, 0.4376], ["Al", 0.5864, 0.3317, 0.3893], ["Al", 0.4919, 0.7313, 0.573], ["Al", 0.3979, 0.2716, 0.0133], ["O", 0.6744, 0.7704, 0.1573], ["Be", 0.3527, 0.7367, 0.3905], ["O", 0.8337, 0.547, 0.1662], ["O", 0.4708, 0.0183, 0.5557], ["Al", 0.9989, 0.2499, 0.1139], ["O", 0.5839, 0.2237, 0.4929], ["O", 0.4613, 0.6482, 0.3799], ["O", 0.8363, 0.4899, 0.5778], ["O", 0.3472, 0.2637, 0.5737], ["O", 0.8973, 0.1149, 0.9369], ["O", 0.0506, 0.5946, 0.6243], ["O", 0.5598, 0.1804, 0.7151], ["O", 0.1422, 0.181, 0.4489], ["Be", 0.5452, 0.7887, 0.0762], ["O", 0.7258, 0.6059, 0.7311], ["Al", 0.3643, 0.9219, 0.6018], ["Be", 0.8272, 0.8839, 0.9385], ["Al", 0.5138, 0.4837, 0.7091], ["O", 0.1315, 0.4881, 0.8192], ["O", 0.3631, 0.8007, 0.5045], ["Al", 0.685, 0.9292, 0.1416], ["Al", 0.6562, 0.2719, 0.9769], ["O", 0.591, 0.5419, 0.2053], ["O", 0.1007, 0.9658, 0.0732], ["O", 0.3233, 0.9497, 0.1381], ["O", 0.1069, 0.1756, 0.0298], ["O", 0.7109, 0.1639, 0.074], ["Al", 0.2621, 0.7379, 0.942], ["O", 0.4556, 0.8213, 0.6995], ["Be", 0.6876, 0.1709, 0.2033], ["O", 0.2872, 0.2756, 0.2565], ["O", 0.9916, 0.8596, 0.2129], ["Al", 0.8842, 0.2662, 0.8966], ["Be", 0.0769, 0.607, 0.7666], ["O", 0.7922, 0.9503, 0.046], ["O", 0.5162, 0.2336, 0.9268], ["Be", 0.7974, 0.4605, 0.0499], ["O", 0.9258, 0.1217, 0.1583], ["O", 0.9792, 0.2874, 0.7874], ["Al", 0.9888, 0.7336, 0.5791], ["O", 0.2927, 0.362, 0.952], ["O", 0.6772, 0.3995, 0.0578], ["Al", 0.4113, 0.9868, 0.0171], ["O", 0.01, 0.0939, 0.5997], ["O", 0.1564, 0.7245, 0.8303], ["O", 0.8032, 0.8742, 0.3784], ["Al", 0.4729, 0.8563, 0.847], ["Al", 0.1043, 0.9931, 0.678], ["O", 0.9518, 0.6786, 0.7971], ["O", 0.7456, 0.6524, 0.3727], ["Al", 0.0271, 0.0159, 0.2206], ["Be", 0.6865, 0.5667, 0.8484], ["O", 0.6412, 0.3997, 0.68], ["Be", 0.8092, 0.7118, 0.7295], ["O", 0.5383, 0.7462, 0.9408], ["Be", 0.6773, 0.2691, 0.7233], ["Be", 0.8275, 0.0871, 0.0539], ["O", 0.3499, 0.6085, 0.9191], ["Al", 0.8725, 0.668, 0.9227], ["Al", 0.933, 0.2247, 0.6484], ["Al", 0.9894, 0.4756, 0.5416], ["O", 0.4529, 0.4143, 0.3727], ["O", 0.1827, 0.7307, 0.0713], ["O", 0.7879, 0.5462, 0.9396], ["O", 0.1587, 0.0882, 0.2431], ["Be", 0.0982, 0.3595, 0.7788], ["O", 0.0523, 0.3178, 0.2448], ["O", 0.3417, 0.8661, 0.9254], ["O", 0.0054, 0.3249, 0.5708], ["Al", 0.0389, 0.8269, 0.8128], ["Al", 0.1689, 0.2239, 0.3112], ["O", 0.093, 0.9906, 0.8256], ["Al", 0.715, 0.6333, 0.2186], ["Be", 0.7361, 0.492, 0.658], ["O", 0.5562, 0.5398, 0.8462], ["O", 0.6452, 0.4641, 0.442], ["O", 0.2405, 0.9934, 0.6326], ["Be", 0.0499, 0.0903, 0.4715], ["O", 0.1896, 0.3059, 0.6983], ["Be", 0.6967, 0.1541, 0.544], ["O", 0.4674, 0.3492, 0.1324], ["O", 0.9661, 0.8726, 0.9378], ["O", 0.7362, 0.276, 0.8531], ["O", 0.4876, 0.0096, 0.8696], ["O", 0.2721, 0.7579, 0.2823], ["O", 0.6929, 0.0266, 0.4943], ["O", 0.6506, 0.2897, 0.2629], ["O", 0.4968, 0.577, 0.5855], ["Al", 0.2062, 0.6419, 0.1975], ["Al", 0.4587, 0.6168, 0.2308], ["Al", 0.0405, 0.8175, 0.0733], ["O", 0.3429, 0.1299, 0.0348], ["Al", 0.2227, 0.0743, 0.1098], ["O", 0.9079, 0.3476, 0.0274], ["O", 0.5443, 0.9325, 0.08], ["Be", 0.3178, 0.3286, 0.6843], ["O", 0.7814, 0.2097, 0.6345], ["O", 0.3251, 0.5372, 0.2042], ["O", 0.0745, 0.5705, 0.2245], ["O", 0.6979, 0.0402, 0.2552], ["O", 0.9581, 0.684, 0.0517], ["Al", 0.7472, 0.7737, 0.4727], ["Al", 0.0387, 0.0486, 0.9524], ["O", 0.8342, 0.7488, 0.5992], ["Be", 0.5884, 0.9554, 0.5263], ["Al", 0.4752, 0.1763, 0.5818], ["Be", 0.599, 0.3988, 0.1613], ["Al", 0.1644, 0.2998, 0.5454], ["Be", 0.3376, 0.8275, 0.1853]]}, "run_times": ["r²SCAN and HSE06 on the channel's crystal in our DFT code (4 atoms): 11 s on 16 vCPUs (Intel Xeon).", "melt, quench and vibrations of the glass with PET-MAD, 6 runs (131 atoms): 3,506 to 3,653 s each on 4 vCPUs (AMD EPYC).", "r²SCAN relaxation of the glass in our DFT code, 6 runs (131 atoms): 141 to 347 s each on 16 vCPUs (AMD EPYC, Intel Xeon).", "levels of the glass in our DFT code, once with HSE06 and twice with dielectric-dependent PBE0, 6 runs (131 atoms): 194 to 247 s each on 16 vCPUs (AMD EPYC, Intel Xeon).", "melt and quench of the insulator on the channel with PET-MAD, 10 runs (315 atoms): 1,652 to 4,198 s each on 16 vCPUs (AMD EPYC).", "r²SCAN relaxation of the stack in our DFT code, 10 runs (405 atoms): 335 to 1,091 s each on 16 vCPUs (AMD EPYC, Intel Xeon)."]}